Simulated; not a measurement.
{"formula": "C4H7NO5", "space_group": "P2_12_12_1", "property": "band gap", "method": {"name": "HSE06, without phonons or spin–orbit coupling, but for the values that name the coupling", "program": "dft", "known_error": "In our tests on crystals of molecules or rare-gas atoms, HSE06's gap was 2 to 4.6 eV narrower than our G₀W₀'s and 3.8 narrower than one measured band gap, though 0.3 above one edge of absorption."}, "structure": {"cell": {"a": 5.884, "b": 7.881, "c": 11.703}, "sites": [["C", "4a", 0.004, 0.0696, 0.0663], ["C", "4a", 0.0115, 0.9185, 0.1481], ["C", "4a", 0.2189, 0.5667, 0.4992], ["C", "4a", 0.2211, 0.9299, 0.2237], ["H", "4a", 0.0434, 0.943, 0.5295], ["H", "4a", 0.0098, 0.1866, 0.1167], ["H", "4a", 0.0024, 0.2041, 0.7737], ["H", "4a", 0.0764, 0.1839, 0.3697], ["H", "4a", 0.1338, 0.4301, 0.2938], ["H", "4a", 0.1577, 0.0092, 0.9195], ["H", "4a", 0.1723, 0.3005, 0.6696], ["O", "4a", -0.0032, 0.2682, 0.4162], ["O", "4a", 0.1066, 0.441, 0.9301], ["O", "4a", 0.1908, 0.0709, 0.9909], ["O", "4a", 0.2283, 0.5702, 0.6034], ["O", "4a", 0.2471, 0.9414, 0.7845], ["N", "4a", 0.1419, 0.2022, 0.7231]], "relaxed_in": "r²SCAN+rVV10", "starting_structure": "a measured one from the Crystallography Open Database"}, "values": {"band_gap_eV": 6.2, "gap_type": "direct", "valence_top_at": "Γ", "conduction_bottom_at": "Γ", "least_direct_gap_eV": 6.2, "band_gap_with_spin_orbit_eV": 6.2}, "ground_state": {"method": "r²SCAN+rVV10", "program": "dft", "energy_above_hull_meV_per_atom": 144, "band_gap_eV": 4.85, "magnetic_order": "none"}, "notes_on_the_results": {"notes": ["Spin–orbit coupling doesn't change the gap in r²SCAN on this structure, and so is taken not to change HSE06's.", "The remaining notes are on the crystal's structure and ground state.", "Its volume ends 5% smaller than in the measured structure from which it began. The calculation leaves out thermal and zero-point expansion."]}, "run_times": {"this_property": ["HSE06 single point with band energies (68 atoms, 18 k-points, bands at 6 k-points): 2.2 min on 16 vCPUs (Intel Xeon).", "r²SCAN single point (68 atoms, 16 k-points): 28 s on 4 vCPUs (Intel Xeon).", "r²SCAN single point (68 atoms, 80 k-points): 48 s on 16 vCPUs (Intel Xeon).", "r²SCAN single point with band energies, 2 runs (68 atoms, 16 k-points): 19 s (bands at 4 k-points) and 45 s (bands at 58 k-points) on 16 vCPUs (Intel Xeon).", "r²SCAN+SOC single point with band energies (68 atoms, 16 k-points, with a search for the band edges over many further k-points): 5.4 min on 16 vCPUs (Intel Xeon).", "Together these used 2.5 vCPU-hours.", "Of these, the runs added for a study of the band edges with spin–orbit coupling (methods run: r²SCAN, r²SCAN+SOC) used 2.0 vCPU-hours.", "A calculation may also rest on runs that weren't added for it."]}}